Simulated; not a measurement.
{"formula": "ZrSi", "space_group": "Pnma", "property": "a structure, formation energy and energy above competing phases from up to four learned potentials", "method": {"name": "a look by learned potentials, starting from the crystal as relaxed in r²SCAN", "program": "UPET 0.3.1; MACE 0.3.16; ASE 3.30", "run_in": "the learned potential PET-MAD", "as_run": ["Learned potentials relaxed the crystal again, with its symmetry kept, so the structure and all values here come from their relaxations and not from DFT's. They give no moments and no gap. This is PET-MAD's structure."], "in_general": "Up to four learned potentials, and not DFT, relax the crystal, its elements and its likeliest competing phases: PET-MAD 1.6 and PET-OMATPES, which learned r²SCAN, and PET-OMat and MACE-MPA-0, which learned PBE. The first that suits it gives the values. None has dispersion or tells magnetic orders apart. For nine in ten dense, nonmagnetic crystals, volume was within 1% of r²SCAN's, and energy above competing phases within 25 meV per atom. ASE relaxes each structure, and our own scripts compare their energies. A gas is taken as a solid, with a fixed correction to r²SCAN's gas in the potentials that learned that functional."}, "notes": ["potential | learned from | space group | volume (Å³ per atom) | formation energy (eV per atom) | height above the lowest mixture (meV per atom) | height above the formula's lowest other listed structure (meV per atom)", "Fixed settings of the potentials' relaxations of a crystal and its competing phases, unless a run says otherwise: BFGS moves the atoms and the cell together, in steps of up to 0.15 Å, until the forces are under 0.003 eV/Å or ten energies in a row lie within 0.04 meV per atom. It stops after 300 steps, or fewer in a cell of over 20 atoms, and has then settled only if its energy moved by under 2 meV per atom in the last fifth of those steps."], "structure": {"cell": {"a": 7.006, "b": 3.794, "c": 5.317}, "sites": [["Zr", "4c", 0.1755, 0.25, 0.125], ["Si", "4c", 0.0428, 0.25, 0.637]], "relaxed_in": "r²SCAN", "starting_structure": "a calculated one from the Materials Project"}, "values": {"volume_in_a_learned_potential_at_its_own_relaxed_structure_in_Å³_per_atom": 17.7, "formation_energy_in_a_learned_potential_at_its_own_relaxed_structures_in_eV_per_atom": -0.997, "energy_above_competing_phases_in_a_learned_potential_at_its_own_relaxed_structures_in_meV_per_atom": -106}, "notes_on_the_results": {"notes": ["Learned potentials relaxed the crystal again, with its symmetry kept, so the structure and all values here come from their relaxations and not from DFT's. They give no moments and no gap. This is PET-MAD's structure.", "Relaxed ZrSi: space group Pnma, 8 atoms in the primitive cell, 17.70 Å³ per atom, 5.60 g/cm³", "{\"group\": \"Pnma\", \"cell\": {\"a\": 7.133, \"b\": 3.729, \"c\": 5.325}, \"sites\": [[\"Zr\", \"4c\", 0.1771, 0.25, 0.1226], [\"Si\", \"4c\", 0.0414, 0.25, 0.6358]]}", "Neighbours: Zr has 7 Si at 2.74 to 2.94 Å and 10 Zr at 3.40 to 3.82 Å. Si has 2 Si at 2.43 Å (100° apart) and 7 Zr at 2.74 to 2.94 Å.", "PET-MAD | r²SCAN | Pnma | 17.70 | −0.997 | −106 | −5", "PET-OMATPES | r²SCAN | Pnma | 17.66 | −0.975 | −91 | −1", "PET-OMat | PBE | Pnma | 17.72 | −0.938 | −97 | 1", "MACE-MPA-0 | PBE | Pnma | 17.61 | −0.949 | −104 | −6", "Each potential's energies are on its own scale. It relaxed the elements too, and the listed phases that were likeliest to compete: 2 compounds of other formulas and one other structure of this formula. In PET-MAD the energy above these competing phases is −106 meV per atom, which is the height above the mixture.", "In each potential, the lowest mixture is 75% Zr₅Si₄ (from the Materials Project, space group P4_12_12) and 25% ZrSi₂ (from the Materials Project, space group Cmcm), by atoms. In each potential, the formula's lowest other listed structure is ZrSi (from the Materials Project, space group Cmcm).", "Relaxing the crystal took 11 steps in PET-MAD, 10 steps in PET-OMATPES (from PET-MAD's result), 9 steps in PET-OMat and 12 steps in MACE-MPA-0."]}, "run_times": {"this_calculation": ["The learned potentials MACE-MPA-0, PET-MAD, PET-OMat and PET-OMATPES, relaxation in each, 8 runs: from 22 s (2 atoms) to 36 s (36 atoms) on 4 vCPUs, summing to 3.2 min."]}}